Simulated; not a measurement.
{"formula": "BaSr2Hf2O7", "space_group": "I4/mmm", "property": "Bader charges", "method": {"name": "r²SCAN, with Bader's analysis of the density", "program": "our DFT code", "known_error": "In our tests on over 100 crystals, our DFT code's and VASP's mean charges of an element differed by 0.01 e in the median, and by about 0.3 e at most, in perchlorates, where our DFT code's match a calculation with all the electrons."}, "notes": ["A Bader charge is not an oxidation state: in a salt it's usually smaller, and in an alloy it also counts how the atoms share the space.", "Our own script averages the atoms' charges, and gives any maximum of the density on a bond between two like atoms of a non-metal or metalloid to those atoms.", "The values leave out spin–orbit coupling.", "The remaining notes are on the crystal's structure and ground state.", "The gap in r²SCAN is typically 20 to 30% too narrow, by our tests."], "values": {"mean_charges_e": {"Ba": 1.57, "Sr": 1.6, "Hf": 2.66, "O": -1.44}, "mean_basin_volumes_Å3": {"Ba": 22.1, "Sr": 17.6, "Hf": 9.6, "O": 14.8}}, "structure": {"cell": {"a": 4.137, "c": 21.031}, "sites": [["Ba", "2a", 0, 0, 0], ["Sr", "4e", 0, 0, 0.1869], ["Hf", "4e", 0, 0, 0.3986], ["O", "2b", 0, 0, 0.5], ["O", "4e", 0, 0, 0.301], ["O", "8g", 0, 0.5, 0.1008]], "relaxed_in": "r²SCAN", "starting_structure": "a calculated one, made by putting other elements into a structure from the Materials Project or the Crystallography Open Database and relaxing it with the learned potential PET-OMat"}, "ground_state": {"method": "r²SCAN", "program": "our DFT code", "energy_above_hull_meV_per_atom": 12, "magnetic_order": "none"}, "run_times": {"this_property": ["Our DFT code, r²SCAN single point with Bader charges (12 atoms, 243 k-points): 13 s on 4 vCPUs (AMD EPYC)."]}}